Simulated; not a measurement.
{"formula": "GeRuTe", "space_group": "P2_1/c", "property": "electric field gradients and quadrupole couplings", "method": {"name": "r²SCAN", "program": "dft", "known_error": "In our tests on 74 crystals, 83 quadrupole couplings of various elements lay typically 10% from the measured ones, and within 25% four times in five, though small ones can be far off."}, "notes": ["The gradients are for atoms at rest. Vzz is the tensor's principal value of largest size. A coupling is the size of eQVzz/h, for the isotope's tabulated quadrupole moment Q (Stone, IAEA, INDC(NDS)-0833, 2021).", "Spin–orbit coupling is left out, which can move the gradients at and beside Te. In our tests it moved some heavy elements' by next to nothing, and Bi's in Bi₂Se₃ by over half."], "caution": "Some of these results are doubtful; see the notes after them.", "structure": {"cell": {"a": 6.218, "b": 6.501, "c": 6.538, "beta": 118.25}, "sites": [["Ge", "4e", 0.148, 0.1611, 0.2948], ["Ru", "4e", 0.2465, 0.0013, 0.9922], ["Te", "4e", 0.3361, 0.6213, 0.1601]], "relaxed_in": "r²SCAN", "starting_structure": "a calculated one from the Alexandria database"}, "values": {"sites": {"Ge": {"Vzz_1e21_V_per_m2": -21.4, "asymmetry": 0.2, "Vzz_axis": "at 14° to its shortest bond (to Ru)", "isotope": "73Ge", "quadrupole_coupling_size_MHz": 102, "highest_NQR_line_MHz": 16.9}, "Ru": {"Vzz_1e21_V_per_m2": 12.6, "asymmetry": 0.93, "isotope": "101Ru", "quadrupole_coupling_size_MHz": 140, "highest_NQR_line_MHz": 37.4}, "Te": {"Vzz_1e21_V_per_m2": 27.2, "asymmetry": 0.34}}}, "ground_state": {"method": "r²SCAN", "program": "dft", "energy_above_hull_meV_per_atom": 71, "magnetic_order": "none"}, "notes_on_the_results": {"notes": ["By Löwdin's projections, Ge's p orbital along the axis of Vzz holds 1.08 electrons, and the two across it 0.77 each on average. These counts move charge from anions to cations, so they compare only between sites with like neighbours, and to about 0.03 electron. In our tests such counts followed large changes of a gradient, but not always those of about 10%.", "Where the asymmetry is near 1, Vzz's sign and axis say little.", "The remaining notes are on the crystal's structure and ground state.", "In r²SCAN, a gap as narrow as this crystal's is often half the real one, or less."]}, "run_times": {"this_property": ["r²SCAN single point with electric field gradients (12 atoms, 180 k-points): 19 s on 4 vCPUs (AMD EPYC).", "r²SCAN single point (12 atoms, 180 k-points): 41 s on 4 vCPUs (AMD EPYC).", "Together these used 4.0 vCPU-minutes."]}}